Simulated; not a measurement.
{"formula": "Li2PbRh2O6", "space_group": "C2/m", "property": "Bader charges", "method": {"name": "r²SCAN, with Bader's analysis of the density", "program": "our DFT code", "known_error": "In our tests on over 100 crystals, our DFT code's and VASP's mean charges of an element differed by 0.01 e in the median, and by about 0.3 e at most, in perchlorates, where our DFT code's match a calculation with all the electrons."}, "notes": ["Sites are numbered by element in the order of the structure's list, and are given only where an element's atoms differ by 0.05 e or more.", "A Bader charge is not an oxidation state: in a salt it's usually smaller, and in an alloy it also counts how the atoms share the space.", "Our own script averages the atoms' charges, and gives any maximum of the density on a bond between two like atoms of a non-metal or metalloid to those atoms.", "The values leave out spin–orbit coupling.", "The remaining notes are on the crystal's structure and ground state.", "In our tests on compounds of Rh, Ir, Pd, Pt or Au with oxygen or a halogen, the gap in r²SCAN was typically 30 to 50% narrower than HSE06's, which may itself be too wide."], "structure": {"cell": {"a": 5.402, "b": 9.632, "c": 5.039, "beta": 101.73}, "sites": [["Li", "4g", 0, 0.2424, 0], ["Pb", "2c", 0, 0, 0.5], ["Rh", "4h", 0, 0.336, 0.5], ["O", "4i", 0.3151, 0, 0.2925], ["O", "8j", 0.2154, 0.1823, 0.7177]], "relaxed_in": "r²SCAN", "starting_structure": "a calculated one from the Alexandria database"}, "values": {"mean_charges_e": {"Li": 0.91, "Pb": 1.93, "Rh": 1.32, "O": -1.07}, "charges_of_unlike_sites_e": {"O1": -0.97, "O2": -1.11}, "mean_basin_volumes_Å3": {"Li": 3.3, "Pb": 15.3, "Rh": 12.1, "O": 13.7}}, "ground_state": {"method": "r²SCAN", "program": "our DFT code", "energy_above_hull_meV_per_atom": 77, "magnetic_order": "none"}, "run_times": {"this_property": ["Our DFT code, r²SCAN single point with Bader charges (11 atoms, 320 k-points): 11 s on 4 vCPUs (AMD EPYC)."]}}